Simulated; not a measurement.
{"formula": "ScCu2Al2", "space_group": "I4/mmm", "property": "plasma frequency and Fermi velocity", "method": {"name": "r²SCAN", "program": "The DFT code and BoltzTraP2 26.3.1", "known_error": "In our tests on 28 metals, its plasma frequencies missed the measured ones by 13% in the median and were mostly too high, most of all in the magnets Fe and FeSn, at 1.7 and 2.6 times the measured."}, "notes": ["BoltzTraP2 interpolated the bands from 556 irreducible k-points. The sums over the Fermi surface are at 300 K, without spin–orbit coupling. The plasma frequency is Drude's, unscreened. All electrons are taken to have one mean free path λ, which isn't calculated. Correlations that make electrons heavier are left out."], "values": {"plasma_frequency_eV": 6.2, "rms_fermi_velocity_1e5_m_per_s": 7.01, "resistivity_times_mean_free_path_1e-16_ohm_m2": 9.26, "lowest_plasma_frequency_eV": 5.8, "highest_plasma_frequency_eV": 6.4, "resistivity_times_mean_free_path_along_best_axis_1e-16_ohm_m2": 8.62, "resistivity_times_mean_free_path_along_worst_axis_1e-16_ohm_m2": 10.9}, "structure": {"cell": {"a": 3.927, "c": 10.318}, "sites": [["Sc", "2a", 0, 0, 0], ["Cu", "4e", 0, 0, 0.3888], ["Al", "4d", 0, 0.5, 0.25]], "relaxed_in": "r²SCAN", "starting_structure": "a calculated one from the Alexandria database"}, "ground_state": {"method": "r²SCAN", "program": "dft", "energy_above_hull_meV_per_atom": 91, "magnetic_order": "none"}, "notes_on_the_results": {"notes": ["The plasma frequency is 6.40 eV in the ab plane and 5.80 along c, with a root mean square of 6.20. On their own k-mesh, these sums have 0.48 states per eV and atom at the Fermi level.", "The resistivity times λ is 8.62 × 10⁻¹⁶ Ω m² in the ab plane and 10.9 along c, with a harmonic mean of 9.26."]}, "run_times": {"this_property": ["r²SCAN single point with band energies, 4 runs (5 atoms, 576 k-points): from 13 s (bands at 89 k-points) to 27 s (bands at 320 k-points) on 4 vCPUs, summing to 77 s.", "r²SCAN single point with band energies (5 atoms, 576 k-points, bands at 556 k-points): 4 s on 16 vCPUs (AMD EPYC).", "BoltzTraP2, band interpolation and Boltzmann transport, 3 runs (5 atoms, 5 bands): from 11 s (89 irreducible k-points) to 13 s (556 irreducible k-points) on 4 vCPUs (AMD EPYC), summing to 35 s.", "Together these used 8.5 vCPU-minutes."]}}